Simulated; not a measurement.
{"material": "amorphous Al₀.₈Hf₀.₂O₁.₆ on monolayer WS₂", "family": "amorphous insulators on monolayer channels", "design": {"channel": "WS2", "host": "Al", "guest": "Hf", "share": 0.2, "nitrogen": 0}, "what": "one periodic stack of amorphous Al₀.₈Hf₀.₂O₁.₆ and monolayer WS₂, with two interfaces", "formula": "Al40Hf10W12H8O84S24", "method": "A stack is periodic, with one perfect trigonal prismatic sheet of 12 formula units between the two faces of a film of the insulator. The film was melted and quenched alone by the learned potential PET-MAD, with every mass set to 25 u, and four hydrogens on each face, which extra anions balance (two H₂O in an oxide). Restraints kept it within 21 Å, the anions apart, and each hydrogen on an anion near its face. That potential, with D3's dispersion, laid the sheet on the film and set the stack's height. Then r²SCAN+rVV10 relaxed its atoms for up to about eight steps at Γ, and r²SCAN at one other k-point lined up the sheet and the film's middle by the potentials at their atoms. The insulator's edges are medians over 6 cells of the glass alone, which PET-MAD quenched and r²SCAN relaxed. They are from PBE0 with 1/ε∞ of exact exchange, in one snapshot of PET-MAD's zero-point and 300 K vibrations. The sheet is cut from the 2H crystal, as r²SCAN+rVV10 relaxes that. Its edges are the free sheet's in HSE06, each moved as spin–orbit coupling moves r²SCAN's. The code is our DFT code, but for the crystal, the spin–orbit shifts and the glass's ε∞, which are VASP's.", "check_against_measurements": {"summary": "This method failed its check, against 20 barriers for holes by photoemission on MoS₂ and WS₂ of one or more layers. A change of insulator was 1.31 eV off (root mean square), where 0.5 was allowed and predicting no change gives 1.28. The values were 1.0 eV off, and the worst, one each of TiO₂ and ZnO, 2.5 eV. Three changes of channel on silica were 0.95 eV off, against 0.57. Six conduction edges by internal photoemission were from 0.4 eV too low to 1.4 eV too high. These figures are from before hydrogen was tethered to the anions in the melt. The channel's gap, which the barrier for electrons subtracts, is unchecked, as are the density, the permittivity and the bonds.", "properties": {}}, "caveats": ["The barriers rest on the dipoles of the film's faces, which the potential and the assumed amount of hydrogen set, and the standard errors leave that out. The potential feels no long-range field, and nothing keeps a film unpolarised. So a stack's barriers are for the film's middle, between faces whose own can differ by 2 eV. An insulator that is grown on a sheet may meet it quite differently, and its screening of the sheet's gap isn't included.", "A stack has a gap if r²SCAN gives it over 0.3 eV at its one k-point. The others are averaged in, and the mean is unsound if they are the majority.", "By our own rule, a cell is partly crystallised if its cations' strongest Bragg peak is over half a perfect crystal's. Glassy ones have 0.15 to 0.4 of it, and some lie between.", "The hybrid's gaps of these glasses can miss those of real films by about 2 eV either way. Silica's is 9.9 eV against a measured 8.9 (Afanas'ev and Stesmans, 2000).", "The quick quench leaves defects in some films, such as molecules of water, or silicon with under four anions."], "against_photoemission": "This very pair wasn't compared. In the check's Al₂O₃ on monolayer WS₂, the barrier for holes is 0.32 eV above one group's measured value. This design may miss by another amount.", "this_stack": {"electron_barrier_ev": 1.967, "hole_barrier_ev": 3.021, "r2scan_gap_at_one_k_point_ev": 2.436}, "mean_of_all_stacks": {"electron_barrier_ev": 1.955, "hole_barrier_ev": 3.032, "percent_with_a_gap": 100.0}, "partly_crystallised": false, "strongest_bragg_peak_of_the_cations": 0.232, "closest_pair_across_without_hydrogen": {"atoms": "S–O", "angstrom": 2.96}, "hydrogens_on_no_anion": 0, "oxygens_with_two_or_more_hydrogens": 0, "quench_ps": 13.8, "structure_from_learned_potential": {"lattice_angstrom": [[10.97, 0.0, 0.0], [-5.485, 9.5, 0.0], [0.0, 0.0, 25.345]], "sites_fractional": [["W", 0.1949, 0.6664, 0.0599], ["S", 0.8616, 0.3334, 0.9979], ["S", 0.8623, 0.3326, 0.1208], ["W", 0.361, 0.9986, 0.0595], ["S", 0.0279, 0.6658, 0.9982], ["S", 0.028, 0.6665, 0.1217], ["W", 0.1944, 0.1655, 0.0597], ["S", 0.8612, 0.8315, 0.9976], ["S", 0.8621, 0.8343, 0.1212], ["W", 0.3615, 0.4992, 0.0602], ["S", 0.029, 0.1668, 0.9974], ["S", 0.0275, 0.1657, 0.1206], ["W", 0.5282, 0.8328, 0.0596], ["S", 0.196, 0.5001, 0.9982], ["S", 0.194, 0.4989, 0.1213], ["W", 0.5265, 0.3315, 0.0596], ["S", 0.1949, 0.9993, 0.998], ["S", 0.1951, 0.9995, 0.1215], ["W", 0.6958, 0.6676, 0.06], ["S", 0.3613, 0.3331, 0.9985], ["S", 0.3608, 0.3324, 0.1216], ["W", 0.8621, 0.9995, 0.0588], ["S", 0.5289, 0.6654, 0.9992], ["S", 0.5286, 0.6673, 0.1217], ["W", 0.6952, 0.1663, 0.0593], ["S", 0.3615, 0.8323, 0.998], ["S", 0.3623, 0.8334, 0.1213], ["W", 0.8629, 0.4997, 0.0601], ["S", 0.5278, 0.1662, 0.9979], ["S", 0.528, 0.1656, 0.1209], ["W", 0.028, 0.8328, 0.0597], ["S", 0.6963, 0.4994, 0.9993], ["S", 0.6931, 0.4989, 0.1202], ["W", 0.0284, 0.3325, 0.0593], ["S", 0.6943, 0.9995, 0.9974], ["S", 0.696, 0.0003, 0.1205], ["O", 0.7151, 0.8026, 0.6369], ["O", 0.9705, 0.3001, 0.6048], ["O", 0.9809, 0.3657, 0.8217], ["Al", 0.6277, 0.3369, 0.6654], ["Al", 0.5567, 0.7875, 0.6624], ["O", 0.2098, 0.9973, 0.341], ["Al", 0.9242, 0.2168, 0.5394], ["O", 0.7375, 0.2584, 0.6637], ["O", 0.1961, 0.8145, 0.6301], ["Al", 0.1799, 0.1466, 0.5544], ["O", 0.8552, 0.6244, 0.3297], ["Al", 0.3384, 0.8418, 0.5902], ["O", 0.6098, 0.9601, 0.6879], ["O", 0.7217, 0.904, 0.4212], ["Al", 0.4192, 0.7152, 0.3404], ["O", 0.5599, 0.4922, 0.9057], ["O", 0.1987, 0.5369, 0.4491], ["Hf", 0.0583, 0.4896, 0.7602], ["O", 0.7691, 0.8739, 0.7525], ["O", 0.174, 0.2407, 0.7264], ["O", 0.6004, 0.755, 0.3265], ["O", 0.7346, 0.2095, 0.2294], ["Al", 0.8614, 0.6843, 0.2633], ["O", 0.9964, 0.2486, 0.2332], ["O", 0.7784, 0.5097, 0.2334], ["Hf", 0.5565, 0.0394, 0.2737], ["Al", 0.3003, 0.906, 0.3692], ["Al", 0.9682, 0.8447, 0.5195], ["Al", 0.7516, 0.9361, 0.4939], ["O", 0.3193, 0.8441, 0.4349], ["O", 0.8293, 0.3151, 0.5207], ["Al", 0.8746, 0.9624, 0.614], ["O", 0.7158, 0.4619, 0.4984], ["Hf", 0.5076, 0.0123, 0.4601], ["O", 0.9178, 0.5206, 0.4253], ["O", 0.5124, 0.5672, 0.8], ["Al", 0.0878, 0.6814, 0.6764], ["O", 0.133, 0.7268, 0.3703], ["O", 0.2863, 0.7488, 0.5298], ["Al", 0.6171, 0.2057, 0.3685], ["O", 0.0209, 0.7333, 0.4973], ["O", 0.3993, 0.8627, 0.3224], ["O", 0.001, 0.0409, 0.4013], ["O", 0.7898, 0.7911, 0.5043], ["O", 0.9478, 0.458, 0.2936], ["O", 0.2482, 0.0314, 0.5803], ["O", 0.7688, 0.1162, 0.7732], ["Hf", 0.8395, 0.0916, 0.3828], ["Al", 0.4427, 0.4615, 0.55], ["O", 0.4625, 0.6958, 0.887], ["Al", 0.7444, 0.3932, 0.5572], ["O", 0.3669, 0.277, 0.7842], ["Al", 0.7766, 0.3573, 0.4557], ["Al", 0.5781, 0.0902, 0.661], ["O", 0.0798, 0.088, 0.6165], ["O", 0.153, 0.7157, 0.7452], ["Al", 0.5993, 0.7444, 0.7767], ["Al", 0.115, 0.9213, 0.6263], ["O", 0.7075, 0.6356, 0.4176], ["Al", 0.2745, 0.5616, 0.6189], ["O", 0.617, 0.9207, 0.2429], ["Al", 0.1755, 0.1463, 0.7799], ["O", 0.2899, 0.4354, 0.6581], ["O", 0.9326, 0.5257, 0.7036], ["O", 0.5102, 0.1071, 0.8067], ["Hf", 0.0839, 0.2544, 0.6604], ["O", 0.1017, 0.2459, 0.5257], ["O", 0.3617, 0.2804, 0.5561], ["Al", 0.6344, 0.7373, 0.394], ["O", 0.0004, 0.0874, 0.8135], ["Al", 0.1648, 0.1219, 0.3691], ["O", 0.5, 0.5547, 0.4889], ["O", 0.8855, 0.1169, 0.4716], ["Hf", 0.3875, 0.6644, 0.4879], ["O", 0.9428, 0.8345, 0.5913], ["O", 0.495, 0.1776, 0.6988], ["O", 0.845, 0.5096, 0.6083], ["Al", 0.4166, 0.1491, 0.7641], ["O", 0.4771, 0.1247, 0.5072], ["O", 0.509, 0.6711, 0.7147], ["Al", 0.7776, 0.3629, 0.2681], ["O", 0.2224, 0.2591, 0.4221], ["O", 0.4068, 0.7432, 0.6253], ["Hf", 0.7581, 0.6368, 0.6306], ["O", 0.6142, 0.2575, 0.3013], ["O", 0.0991, 0.0415, 0.2446], ["Hf", 0.1179, 0.6717, 0.4503], ["O", 0.8953, 0.0649, 0.6721], ["O", 0.6342, 0.4929, 0.6823], ["O", 0.7838, 0.7744, 0.2443], ["Al", 0.0249, 0.6288, 0.3174], ["O", 0.3485, 0.0059, 0.244], ["Al", 0.4303, 0.1517, 0.5695], ["O", 0.7544, 0.0962, 0.8671], ["O", 0.82, 0.025, 0.5601], ["Al", 0.0327, 0.1396, 0.2724], ["Al", 0.5662, 0.6213, 0.8665], ["O", 0.2279, 0.0207, 0.7617], ["Al", 0.8732, 0.885, 0.8099], ["O", 0.6746, 0.0845, 0.3392], ["Al", 0.6799, 0.604, 0.4899], ["O", 0.6232, 0.561, 0.5732], ["O", 0.6705, 0.3682, 0.3991], ["O", 0.7171, 0.7777, 0.8441], ["Al", 0.7741, 0.0185, 0.7206], ["O", 0.3324, 0.5346, 0.5575], ["O", 0.0534, 0.7617, 0.2669], ["O", 0.4731, 0.019, 0.6047], ["O", 0.9789, 0.2989, 0.3841], ["O", 0.8691, 0.0218, 0.308], ["Al", 0.9246, 0.4021, 0.6519], ["O", 0.1198, 0.5538, 0.6418], ["Hf", 0.3713, 0.4542, 0.739], ["Al", 0.7233, 0.8699, 0.2767], ["O", 0.9833, 0.8208, 0.8034], ["Al", 0.7867, 0.5456, 0.3896], ["O", 0.2435, 0.5059, 0.7669], ["O", 0.6993, 0.1734, 0.4313], ["O", 0.0251, 0.822, 0.6873], ["O", 0.5628, 0.8764, 0.4991], ["O", 0.0845, 0.019, 0.5026], ["O", 0.1579, 0.2406, 0.3237], ["Hf", 0.1801, 0.4001, 0.3801], ["O", 0.4567, 0.6864, 0.4085], ["Al", 0.1708, 0.95, 0.2712], ["O", 0.5307, 0.8524, 0.8066], ["Al", 0.0959, 0.8403, 0.7542], ["O", 0.2692, 0.555, 0.329], ["Al", 0.616, 0.0385, 0.815], ["O", 0.9922, 0.3334, 0.7074], ["O", 0.4491, 0.0739, 0.3903], ["Al", 0.0635, 0.1433, 0.4632], ["Al", 0.906, 0.1867, 0.8216], ["O", 0.5879, 0.295, 0.5964], ["H", 0.7234, 0.4962, 0.2016], ["H", 0.0187, 0.3366, 0.2501], ["H", 0.8166, 0.1984, 0.221], ["H", 0.357, 0.0604, 0.2127], ["H", 0.5574, 0.4116, 0.8899], ["H", 0.7464, 0.0796, 0.9048], ["H", 0.3722, 0.6393, 0.9032], ["H", 0.4841, 0.7945, 0.8401]]}, "structure_after_r2scan": {"lattice_angstrom": [[10.97, 0.0, 0.0], [-5.485, 9.5, 0.0], [0.0, 0.0, 25.345]], "sites_fractional": [["W", 0.2318, 0.6535, 0.0568], ["S", 0.8982, 0.3196, 0.9944], ["S", 0.8989, 0.3204, 0.1183], ["W", 0.3977, 0.9859, 0.0566], ["S", 0.0653, 0.6532, 0.9946], ["S", 0.0647, 0.653, 0.1187], ["W", 0.2308, 0.1532, 0.0567], ["S", 0.8984, 0.82, 0.9944], ["S", 0.8987, 0.8201, 0.1187], ["W", 0.3987, 0.4866, 0.0566], ["S", 0.0647, 0.153, 0.9944], ["S", 0.0646, 0.1533, 0.1187], ["W", 0.5646, 0.82, 0.0571], ["S", 0.232, 0.4868, 0.9948], ["S", 0.2315, 0.4861, 0.1186], ["W", 0.5632, 0.3187, 0.0559], ["S", 0.2312, 0.9864, 0.9947], ["S", 0.2308, 0.9863, 0.1184], ["W", 0.732, 0.654, 0.0565], ["S", 0.3966, 0.319, 0.9946], ["S", 0.3979, 0.3195, 0.1186], ["W", 0.8988, 0.9867, 0.0566], ["S", 0.5661, 0.6545, 0.9955], ["S", 0.5652, 0.6533, 0.119], ["W", 0.7316, 0.1537, 0.0568], ["S", 0.3984, 0.82, 0.9949], ["S", 0.3979, 0.8199, 0.119], ["W", 0.899, 0.4864, 0.0564], ["S", 0.5644, 0.1523, 0.9944], ["S", 0.5637, 0.1528, 0.1183], ["W", 0.0644, 0.8194, 0.0565], ["S", 0.7322, 0.4865, 0.9947], ["S", 0.7301, 0.4853, 0.1168], ["W", 0.0648, 0.3194, 0.0565], ["S", 0.7313, 0.9865, 0.995], ["S", 0.7325, 0.9873, 0.1187], ["O", 0.7024, 0.8049, 0.6383], ["O", 0.9586, 0.3021, 0.6061], ["O", 0.9718, 0.3673, 0.8224], ["Al", 0.6161, 0.3394, 0.6667], ["Al", 0.5434, 0.7893, 0.6635], ["O", 0.2024, 0.0034, 0.3426], ["Al", 0.9132, 0.2201, 0.5406], ["O", 0.7255, 0.2601, 0.6649], ["O", 0.1813, 0.8132, 0.629], ["Al", 0.1692, 0.1505, 0.5555], ["O", 0.8501, 0.6342, 0.331], ["Al", 0.3265, 0.8428, 0.5905], ["O", 0.5974, 0.9618, 0.6891], ["O", 0.7117, 0.9096, 0.4221], ["Al", 0.4114, 0.7213, 0.3408], ["O", 0.568, 0.4873, 0.9022], ["O", 0.1909, 0.5427, 0.4495], ["Hf", 0.0482, 0.4923, 0.7611], ["O", 0.7566, 0.8752, 0.7537], ["O", 0.1627, 0.2426, 0.7274], ["O", 0.5933, 0.7628, 0.3267], ["O", 0.731, 0.2196, 0.2298], ["Al", 0.8565, 0.6939, 0.2646], ["O", 0.9924, 0.2516, 0.2317], ["O", 0.7719, 0.5185, 0.2354], ["Hf", 0.5507, 0.0475, 0.2741], ["Al", 0.2935, 0.9123, 0.3706], ["Al", 0.9566, 0.8485, 0.5205], ["Al", 0.7412, 0.9403, 0.4952], ["O", 0.3121, 0.8518, 0.4366], ["O", 0.8185, 0.3185, 0.5217], ["Al", 0.8624, 0.9646, 0.6154], ["O", 0.7068, 0.4666, 0.4994], ["Hf", 0.5018, 0.0191, 0.4603], ["O", 0.9112, 0.5275, 0.4265], ["O", 0.5029, 0.5653, 0.8], ["Al", 0.0763, 0.6829, 0.6768], ["O", 0.1269, 0.7336, 0.3719], ["O", 0.273, 0.7483, 0.5303], ["Al", 0.61, 0.2127, 0.369], ["O", 0.0106, 0.7382, 0.4985], ["O", 0.393, 0.8697, 0.3237], ["O", 0.9921, 0.0456, 0.4024], ["O", 0.7782, 0.7945, 0.5052], ["O", 0.9401, 0.4641, 0.2961], ["O", 0.2374, 0.0352, 0.5817], ["O", 0.7568, 0.118, 0.774], ["Hf", 0.8311, 0.0977, 0.3838], ["Al", 0.4314, 0.4641, 0.5502], ["O", 0.4484, 0.6806, 0.8881], ["Al", 0.7323, 0.3953, 0.5582], ["O", 0.3548, 0.2775, 0.7856], ["Al", 0.7696, 0.3636, 0.4563], ["Al", 0.5656, 0.0921, 0.6623], ["O", 0.0681, 0.0909, 0.6174], ["O", 0.1433, 0.7184, 0.7454], ["Al", 0.5876, 0.7441, 0.7784], ["Al", 0.103, 0.9226, 0.627], ["O", 0.6989, 0.6412, 0.4182], ["Al", 0.2624, 0.5626, 0.6192], ["O", 0.6119, 0.9303, 0.2428], ["Al", 0.1647, 0.148, 0.7808], ["O", 0.2794, 0.4371, 0.6582], ["O", 0.9214, 0.5279, 0.7043], ["O", 0.4985, 0.108, 0.8082], ["Hf", 0.0728, 0.2566, 0.6615], ["O", 0.0913, 0.2501, 0.5271], ["O", 0.3514, 0.2829, 0.5561], ["Al", 0.6271, 0.7438, 0.394], ["O", 0.9888, 0.0879, 0.814], ["Al", 0.1563, 0.1277, 0.3705], ["O", 0.4904, 0.5575, 0.4892], ["O", 0.8752, 0.1203, 0.4731], ["Hf", 0.379, 0.6684, 0.4884], ["O", 0.9299, 0.8372, 0.5924], ["O", 0.4829, 0.179, 0.7002], ["O", 0.8313, 0.5118, 0.6096], ["Al", 0.4048, 0.1502, 0.7656], ["O", 0.4709, 0.1291, 0.5084], ["O", 0.4966, 0.6737, 0.716], ["Al", 0.7717, 0.3706, 0.2693], ["O", 0.2135, 0.2641, 0.4235], ["O", 0.3942, 0.7444, 0.626], ["Hf", 0.7449, 0.6384, 0.6317], ["O", 0.6077, 0.2643, 0.3019], ["O", 0.0935, 0.0467, 0.2456], ["Hf", 0.1115, 0.6788, 0.4523], ["O", 0.8841, 0.0666, 0.6736], ["O", 0.6205, 0.4947, 0.6834], ["O", 0.78, 0.7844, 0.2446], ["Al", 0.0187, 0.6357, 0.319], ["O", 0.343, 0.0142, 0.2458], ["Al", 0.4193, 0.1537, 0.5702], ["O", 0.744, 0.0971, 0.8676], ["O", 0.8086, 0.0282, 0.5616], ["Al", 0.0264, 0.1446, 0.2729], ["Al", 0.5595, 0.6153, 0.8667], ["O", 0.2167, 0.022, 0.7628], ["Al", 0.8615, 0.8847, 0.8108], ["O", 0.668, 0.0915, 0.3398], ["Al", 0.6705, 0.6079, 0.4899], ["O", 0.6103, 0.563, 0.5746], ["O", 0.6641, 0.3752, 0.3997], ["O", 0.7051, 0.7767, 0.8448], ["Al", 0.7618, 0.0195, 0.7216], ["O", 0.3217, 0.5373, 0.5578], ["O", 0.0483, 0.768, 0.2682], ["O", 0.4604, 0.0199, 0.606], ["O", 0.9718, 0.3038, 0.3874], ["O", 0.8624, 0.0294, 0.3085], ["Al", 0.9128, 0.4031, 0.6535], ["O", 0.1087, 0.5546, 0.6431], ["Hf", 0.3611, 0.4552, 0.7395], ["Al", 0.7168, 0.8779, 0.2767], ["O", 0.9701, 0.8192, 0.8036], ["Al", 0.7805, 0.5527, 0.3905], ["O", 0.2334, 0.508, 0.7668], ["O", 0.6931, 0.1801, 0.4317], ["O", 0.0157, 0.8254, 0.6882], ["O", 0.5527, 0.8806, 0.5001], ["O", 0.073, 0.023, 0.5038], ["O", 0.1491, 0.2455, 0.3247], ["Hf", 0.1725, 0.406, 0.3813], ["O", 0.4493, 0.6917, 0.4089], ["Al", 0.1649, 0.9561, 0.2727], ["O", 0.5188, 0.8525, 0.8088], ["Al", 0.0852, 0.8417, 0.755], ["O", 0.2615, 0.5607, 0.3301], ["Al", 0.6048, 0.0397, 0.8165], ["O", 0.9808, 0.335, 0.7088], ["O", 0.4425, 0.0807, 0.3909], ["Al", 0.0536, 0.1485, 0.4641], ["Al", 0.8951, 0.1883, 0.822], ["O", 0.576, 0.2968, 0.5976], ["H", 0.7248, 0.5048, 0.2018], ["H", 0.0204, 0.3435, 0.2461], ["H", 0.8126, 0.2081, 0.2214], ["H", 0.3505, 0.0684, 0.2145], ["H", 0.5576, 0.4067, 0.8834], ["H", 0.7381, 0.0751, 0.9047], ["H", 0.3521, 0.6162, 0.8973], ["H", 0.4737, 0.7945, 0.8417]]}, "definitions": "The barrier for holes is the channel's valence edge less the insulator's, and that for electrons is the insulator's conduction edge less the channel's. By our own rule, the glass's valence edge passes over one filled level for every 20 anions, which in oxides usually puts it 0.2 to 0.7 eV under the highest, and with nitrogen can put it further. Its conduction edge passes over up to as many empty levels that are spread over fewer than ten atoms.", "run_times": ["r²SCAN and HSE06 on the channel in our DFT code, 2 runs (3 to 12 atoms): 22 to 28 s each on 16 vCPUs (AMD EPYC, Intel Xeon).", "melt, quench and vibrations of the glass with PET-MAD, 6 runs (117 atoms): 940 to 1,363 s each on 4 vCPUs (Intel Xeon).", "r²SCAN relaxation of the glass in our DFT code, 6 runs (117 atoms): 84 to 136 s each on 16 vCPUs (AMD EPYC).", "levels of the glass in our DFT code, once with HSE06 and twice with dielectric-dependent PBE0, 6 runs (117 atoms): 218 to 411 s each on 16 vCPUs (AMD EPYC).", "melt and quench of the film with PET-MAD, 16 runs (142 atoms): 1,001 to 2,588 s each on 4 vCPUs (AMD EPYC, Intel Xeon).", "relaxation of the sheet on the film with PET-MAD and D3, 16 runs (178 atoms): 310 to 1,304 s each on 4 vCPUs (AMD EPYC, Intel Xeon).", "r²SCAN+rVV10 relaxation of the stack in our DFT code, 16 runs (178 atoms): 63 to 173 s each on 16 vCPUs (AMD EPYC, Intel Xeon)."]}